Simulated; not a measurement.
{"material": "P2₁/m MoTe₂(001) on P3₁21 IrGe₄(0001)", "family": "joints between two conductors", "design": {"substrate": "IrGe4", "film": "MoTe2 P2_1/m", "fit": 1}, "method": "One abrupt interface between two stoichiometric slabs in vacuum, at 0 K, with the film strained to the substrate. Indices are on the axes of each space group's standard setting. Each crystal was relaxed beforehand in r²SCAN+rVV10 in VASP. The learned potential PET-MAD ranked its faces and endings, and with D3 chose the arrangement, and but for magnetic metals and some other magnets set the film's thinning and inner displacements and each slab's far face, which DFT holds as they are. r²SCAN+rVV10 in our DFT code (PAW, 480 eV, dipole correction) relaxed up to 6 Å on each side of the interface, and the same atoms of each slab alone, for up to three pairs of endings. The values are those of the pair with the highest work of separation less the cost of its two cuts, which is the potential's less what the bare slabs gain in DFT.", "check_against_measurements": {"summary": "The works were compared with published values for 30 pairs. The 6 pairs of solid elements, whose values rest on estimated surface energies, were 0.27 J/m² off (root mean square), but the 24 of a metal on a carbide, nitride or boride, mostly measured as liquid drops and then raised by 28% (the median by which the solid metals' calculated surface energies exceed their liquids' measured surface tensions), were 1.3 J/m² too high on average, and their differences hardly beat predicting none (1.15 against 1.26 J/m²). The work functions of 41 faces, nearly all of elements, were 0.31 eV off, and 0.11 eV too low on average. Works between other compounds, and the distance, are unchecked. About a fifth of the library was added after this comparison: most of its magnets, ordered alloys and semimetals, every crystal of over 24 atoms, and those with Pr, Nd or a noble gas.", "properties": {"work of separation": {"bar": "missed, with an error in a change of 1.18 J/m², against a bar of 0.45 and 1.44 for predicting no change", "least_change_taken_as_resolved": "1.45 J/m²"}, "contact potential": {"bar": "missed, with an error in a change of 0.41 eV, against a bar of 0.30 and 0.82 for predicting no change", "least_change_taken_as_resolved": "0.45 eV"}}}, "warnings": ["Nothing tests how far the two crystals would react in time, or whether this interface could be grown. Other faces, endings or oxygen contents can give very different values."], "caution": "Some of these results are doubtful; see the notes after them.", "substrate": {"formula": "IrGe4", "space_group": "P3_121", "lattice_lengths_A": [6.206, 6.206, 7.779], "face": "(0001)", "cells_in_the_ending": 1, "outer_planes_before_relaxing": "Ge, Ir at 0.4 Å, Ge at 0.8 Å, Ge₂ at 1.7 Å", "on_the_relaxed_bare_face": "each element's outermost atom lies at a depth of 0.0 Å for Ge and 0.7 Å for Ir", "bare_work_function_eV": 4.62}, "film": {"formula": "MoTe2", "space_group": "P2_1/m", "lattice_lengths_A": [6.331, 3.497, 14.167], "face": "(001)", "cells_in_the_ending": 1, "outer_planes_before_relaxing": "Te, Te at 0.6 Å, Mo₂ at 2.1 Å", "on_the_relaxed_bare_face": "each element's outermost atom lies at a depth of 0.0 Å for Te and 1.9 Å for Mo", "note": "The lattice lengths are the unstrained crystal's, and the bare levels the strained film's.", "bare_work_function_eV": 4.81}, "fit": "3 cells of MoTe₂(001) on 2 of IrGe₄(0001), with [100] along [11-20], in 66.7 Å² and 86 atoms; the film is strained by +2.5% and −2.0% in the plane and −0.4% along its normal", "values": {"work_of_separation_J_per_m2": 0.98, "shortest_distance_across_A": 2.62, "contact_potential_eV": 0.19}, "standard_errors": {"work_of_separation_J_per_m2": 0.01, "contact_potential_eV": 0.02}, "definitions": {"work_of_separation_J_per_m2": "The energy to part the interface into two relaxed slabs, with the film still strained.", "shortest_distance_across_A": "The shortest distance between an atom of the substrate and one of the film.", "contact_potential_eV": "The film's work function less the substrate's, on the bare faces that join.", "standard_errors": "Rough allowances for tied endings, a field in a slab, charge in r²SCAN's bands or a semimetal's gap on the k-mesh. They aren't statistical, and leave out the method's own error."}, "search": ["the learned potential PET-MAD, with D3's dispersion, relaxed 120 placings of 6 pairs of endings, and has a work of separation of 1.07 J/m² for this one", "IrGe₄ ends, before relaxing and in one cell of its face, in Ge, Ir at 0.4 Å, Ge at 0.8 Å, Ge₂ at 1.7 Å", "MoTe₂ ends, before relaxing and in one cell of its face, in Te, Te at 0.6 Å, Mo₂ at 2.1 Å"], "other_endings": ["in the same DFT with MoTe₂ ending in another arrangement of the same planes, which ranks 0.02 J/m² behind: contact potential +0.16 eV and work of separation 0.95 J/m², with a bare work function of 4.78 eV for MoTe₂ and Te–Ir nearest across (its joined cell's furthest atom, of Ge, moved 1.93 Å; less sure, for a rearranged joined cell and a rearranged bare slab)", "in the same DFT with IrGe₄ ending in Ge, Ge at 0.9 Å, Ir at 1.3 Å, Ge at 1.7 Å (the cut goes through a plane of Ge₂, and leaves it partly filled, with Ge), which ranks 0.27 J/m² behind: contact potential +0.23 eV and work of separation 0.64 J/m², with a bare work function of 4.58 eV for IrGe₄ and Te–Ge nearest across (its joined cell's furthest atom, of Ge, moved 1.08 Å)", "another pair of endings ties with the first, in this ranking or in the potential's alone, so its values could have come first"], "bonding": "shortest distance across 2.62 Å (Te–Ir, the film's atom first); contacts within 1.17 times their covalent radii and 0.7 Å of both atoms' shortest: Te–Ir 3.0 per nm² at 2.62–2.75 Å, Te–Ge 3.0 per nm² at 2.73–2.75 Å", "structure": {"cell_A": [[6.206, 0.0, 0.0], [0.0, 10.749, 0.0], [0.0, 0.0, 38.4]], "symbols": "Ge Ge Ge Ir Ge Ge Ge Ge Ir Ge Ge Ge Ge Ir Ge Ge Ge Ge Ir Ge Ge Ge Ge Ir Ge Ge Ge Ge Ir Ge Ge Ge Ge Ir Ge Ge Ge Ge Ir Ge Ge Ge Ge Ir Ge Ge Ge Ge Ir Ge Te Te Mo Mo Te Te Te Te Mo Mo Te Te Te Te Mo Mo Te Te Te Te Mo Mo Te Te Te Te Mo Mo Te Te Te Te Mo Mo Te Te", "substrate_atoms": 50, "positions_from_the_learned_potential_A": [[2.95, 5.51, 6.66], [0.24, 5.1, 6.72], [6.11, 2.64, 7.62], [2.08, 3.76, 8.27], [2.29, 1.3, 8.53], [6.0, 0.45, 9.41], [4.31, 3.33, 9.36], [0.88, 3.96, 10.36], [5.07, 5.4, 10.76], [4.07, 1.41, 11.07], [2.87, 4.97, 12.03], [1.19, 2.07, 12.03], [5.41, 4.2, 12.94], [5.22, 1.7, 13.32], [2.99, 2.81, 13.66], [3.56, 5.41, 14.68], [0.72, 5.39, 14.58], [6.04, 2.56, 15.57], [2.1, 3.7, 15.81], [2.26, 1.16, 16.18], [5.93, 0.69, 17.59], [4.22, 3.4, 17.25], [0.96, 4.12, 17.98], [5.19, 5.4, 18.33], [2.51, 2.4, 18.86], [6.05, 0.14, 6.66], [3.35, 10.47, 6.72], [3.0, 8.02, 7.62], [5.19, 9.14, 8.27], [5.39, 6.68, 8.53], [2.9, 5.83, 9.41], [1.21, 8.71, 9.36], [3.98, 9.33, 10.36], [1.96, 0.03, 10.76], [0.97, 6.79, 11.07], [5.97, 10.34, 12.03], [4.3, 7.44, 12.03], [2.31, 9.57, 12.94], [2.12, 7.08, 13.32], [6.08, 8.18, 13.7], [0.41, 0.01, 14.72], [3.83, 10.74, 14.59], [2.91, 7.89, 15.63], [5.18, 9.03, 15.89], [5.43, 6.57, 16.23], [2.92, 5.88, 17.47], [1.12, 8.82, 17.23], [4.02, 9.87, 17.87], [1.94, 0.11, 18.4], [0.92, 6.85, 18.79], [2.21, 8.69, 31.74], [5.34, 6.9, 31.17], [1.59, 6.9, 29.79], [3.83, 8.69, 29.58], [0.07, 8.69, 28.24], [3.21, 6.89, 27.64], [6.0, 6.97, 24.64], [2.78, 8.79, 24.17], [0.36, 8.91, 22.71], [4.29, 7.15, 22.59], [1.77, 6.91, 21.41], [4.96, 8.73, 20.55], [2.21, 5.11, 31.74], [5.34, 3.32, 31.17], [1.59, 3.32, 29.79], [3.83, 5.11, 29.58], [0.07, 5.1, 28.24], [3.21, 3.31, 27.64], [6.0, 3.26, 24.85], [2.91, 5.13, 24.13], [0.36, 4.97, 22.87], [4.36, 3.12, 22.73], [1.95, 3.26, 21.47], [4.82, 5.1, 20.89], [2.21, 1.53, 31.74], [5.34, 10.49, 31.17], [1.59, 10.49, 29.79], [3.83, 1.52, 29.58], [0.07, 1.52, 28.24], [3.21, 10.48, 27.64], [5.88, 10.49, 24.76], [2.83, 1.46, 24.28], [0.41, 1.46, 22.84], [4.3, 10.49, 22.54], [1.89, 10.51, 21.1], [5.04, 1.55, 20.67]], "relaxed_positions_A": [[2.95, 5.51, 6.66], [0.24, 5.1, 6.72], [6.11, 2.64, 7.62], [2.08, 3.76, 8.27], [2.29, 1.3, 8.53], [6.0, 0.45, 9.41], [4.31, 3.33, 9.36], [0.88, 3.96, 10.36], [5.07, 5.4, 10.76], [4.07, 1.41, 11.07], [2.87, 4.97, 12.03], [1.19, 2.07, 12.03], [5.41, 4.2, 12.94], [5.22, 1.7, 13.32], [2.97, 2.8, 13.66], [3.56, 5.4, 14.65], [0.72, 5.39, 14.57], [6.0, 2.57, 15.59], [2.09, 3.71, 15.82], [2.28, 1.17, 16.21], [5.92, 0.63, 17.54], [4.16, 3.37, 17.28], [0.91, 4.1, 17.97], [5.14, 5.4, 18.36], [2.38, 2.4, 18.95], [6.05, 0.14, 6.66], [3.35, 10.47, 6.72], [3.0, 8.02, 7.62], [5.19, 9.14, 8.27], [5.39, 6.68, 8.53], [2.9, 5.83, 9.41], [1.21, 8.71, 9.36], [3.98, 9.33, 10.36], [1.96, 0.03, 10.76], [0.97, 6.79, 11.07], [5.97, 10.34, 12.03], [4.3, 7.44, 12.03], [2.31, 9.57, 12.94], [2.12, 7.08, 13.32], [6.09, 8.19, 13.68], [0.39, 0.04, 14.75], [3.83, 10.74, 14.61], [2.92, 7.89, 15.63], [5.2, 9.01, 15.9], [5.41, 6.55, 16.22], [2.87, 5.82, 17.38], [1.12, 8.8, 17.27], [4.0, 9.85, 17.89], [1.92, 0.09, 18.44], [0.9, 6.79, 18.81], [2.16, 8.56, 31.9], [5.29, 6.77, 31.33], [1.55, 6.77, 29.95], [3.78, 8.56, 29.75], [0.02, 8.56, 28.4], [3.17, 6.76, 27.8], [6.01, 6.84, 24.67], [2.77, 8.65, 24.19], [0.34, 8.79, 22.76], [4.31, 7.04, 22.63], [1.76, 6.78, 21.42], [4.92, 8.65, 20.6], [2.16, 4.98, 31.9], [5.29, 3.19, 31.33], [1.55, 3.19, 29.95], [3.78, 4.97, 29.75], [0.02, 4.97, 28.4], [3.17, 3.18, 27.8], [6.01, 3.13, 24.91], [2.92, 5.02, 24.17], [0.34, 4.84, 22.9], [4.37, 2.99, 22.78], [1.95, 3.11, 21.55], [4.8, 4.97, 20.93], [2.16, 1.39, 31.9], [5.29, 10.35, 31.33], [1.55, 10.35, 29.95], [3.78, 1.39, 29.75], [0.02, 1.39, 28.4], [3.17, 10.35, 27.8], [5.91, 10.34, 24.83], [2.83, 1.32, 24.33], [0.37, 1.33, 22.92], [4.32, 10.4, 22.61], [1.88, 10.41, 21.16], [5.02, 1.44, 20.73]], "largest_force_eV_per_A": 0.062}, "notes_on_the_results": {"warnings": ["MoTe₂ has few states at its Fermi level, which its faces, strain or doping can therefore move, and it's calculated without spin–orbit coupling.", "The joined cell has rearranged, moving an atom of Ge in IrGe₄ by 1.9 Å, and another search could end elsewhere.", "Alone, the slab of IrGe₄ has rearranged, moving an atom of Ge by 1.9 Å, much as in the joined cell. Its bare levels are that slab's, and the work is measured against it."]}, "run_times": ["structure search with the learned potential PET-MAD and D3 (86 atoms): 201 s on 16 vCPUs (Intel Xeon).", "r²SCAN+rVV10 relaxation of a slab in our DFT code, 7 runs (36 to 86 atoms): 20 to 369 s each on 16 vCPUs (AMD EPYC, Intel Xeon).", "r²SCAN+rVV10 single point of a slab in our DFT code, 3 runs (86 atoms): 230 to 267 s each on 60 vCPUs (AMD EPYC).", "r²SCAN+rVV10 single point of a slab in our DFT code, 4 runs (36 to 50 atoms): 38 to 203 s each on 16 vCPUs (AMD EPYC)."]}